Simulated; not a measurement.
{"formula": "BaMnH2Cl8", "space_group": "C2/m", "property": "band gap", "method": {"name": "HSE06, without phonons or spin–orbit coupling", "program": "dft", "known_error": "In our tests on 44 magnetic insulators of 3d metals, HSE06 missed the measured gap, mostly an edge of absorption, by 0.7 eV on average, and was usually too wide."}, "notes": ["Whether the gap is direct is judged in the zone of the magnetic cell, which is twice as large as the crystal's primitive cell and folds its bands.", "The remaining notes are on the crystal's structure and ground state.", "r²SCAN+U+rVV10 can choose the wrong magnetic order, or give one to a crystal that really has none."], "structure": {"cell": {"a": 10.228, "b": 6.752, "c": 8.305, "beta": 102.78}, "sites": [["Ba", "2a", 0, 0, 0], ["Mn", "2c", 0, 0, 0.5], ["H", "4i", 0.2764, 0, 0.7652], ["Cl", "4i", 0.2272, 0, 0.5364], ["Cl", "4i", 0.3147, 0, 0.936], ["Cl", "8j", -0.0172, 0.2432, 0.3042]], "relaxed_in": "r²SCAN+U+rVV10 (U = 1.7 eV on Mn)", "starting_structure": "a calculated one from the Alexandria database"}, "values": {"band_gap_eV": 2.07, "gap_type": "direct", "least_direct_gap_eV": 2.07, "sizes_of_the_largest_moments_within_atomic_spheres_μB": {"Mn": 3.14}}, "ground_state": {"method": "r²SCAN+U+rVV10", "program": "dft", "energy_above_hull_meV_per_atom": 58, "band_gap_eV": 1.16, "magnetic_order": "antiferromagnetic"}, "run_times": {"this_property": ["HSE06 single point with band energies (24 atoms, 18 k-points, bands at 7 k-points, spin-polarised): 50 s on 32 vCPUs (Intel Xeon)."]}}